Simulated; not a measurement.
{"formula": "Sc8RuBi2", "space_group": "Immm", "property": "orbital make-up of the electronic states", "method": {"name": "r²SCAN, with Löwdin's projections of the states", "program": "our DFT code", "known_error": "In our tests on 61 crystals, our DFT code and VASP agreed within 0.05 eV on a centre and 1 point on a share nine times in ten, but another choice of orbitals often changes a share by 10 to 60% of itself, and typically moves a centre by 0.1 eV, or by 0.3 for an early metal's d and 0.7 for a metal's p."}, "notes": ["Our DFT code projects the states on free atoms' orbitals, made orthogonal by Löwdin's method, and our own script averages over energy, so counts and shares are approximate.", "A shell's centre is the mean energy of the middle 80% of its filled states, over all its element's atoms, and its marks are the means around their 10% and 90% points. Its count includes its share of the bonds, so a formally empty shell has one too.", "Energies are from the Fermi level, and states are counted down to −12 eV, or −17 for Sc 3d, Bi 6s and Bi 6p. A shell may have gaps between its marks, so its centre is a mean and needn't be a level. Weight in a distant band can pull a mark far out, and the centre too.", "Densities of states are of both spins, and are converged to about 5%, except beside narrow peaks and in dips. Those at the Fermi level are averaged over about 0.1 eV, so beside a steep edge they take in its tail.", "The rest of the states lies in shells that aren't named, such as most elements' outer s, or in no orbital, as between the atoms. Most metals' empty p shells aren't projected on, so their neighbours' counts and shares take in part of that weight.", "The d shell of Sc is wide enough to take in part of the neighbours' states, so its weight in the filled states and at the Fermi level can be too high.", "These states are calculated without spin–orbit coupling, which would split Bi 6p."], "caution": "The crystal's structure or ground state is in some doubt; see the notes after the results.", "structure": {"cell": {"a": 5.132, "b": 6.668, "c": 14.69}, "sites": [["Sc", "4g", 0, 0.2447, 0], ["Sc", "4i", 0, 0, 0.1805], ["Sc", "8l", 0, 0.2358, 0.3776], ["Ru", "2b", 0, 0.5, 0.5], ["Bi", "4j", 0.5, 0, 0.3125]], "relaxed_in": "r²SCAN", "starting_structure": "a calculated one from the Alexandria database"}, "values": {"filled_shells": {"Sc 3d": {"electrons_per_atom": 1.9, "centre_eV": -1.49, "lower_mark_eV": -3.7, "upper_mark_eV": -0.2}, "Ru 4d": {"electrons_per_atom": 7.5, "centre_eV": -2.63, "lower_mark_eV": -3.1, "upper_mark_eV": -2.0}, "Bi 6s": {"electrons_per_atom": 1.7, "centre_eV": -11.85, "lower_mark_eV": -12.1, "upper_mark_eV": -10.3}, "Bi 6p": {"electrons_per_atom": 3.9, "centre_eV": -3.65, "lower_mark_eV": -5.0, "upper_mark_eV": -2.2}}, "states_at_the_fermi_level_per_eV_per_atom": 0.7, "mean_states_per_eV_per_atom_in_ranges_from_the_fermi_level": {"−1.5 to 0 eV": 0.75, "−0.3 to 0 eV": 0.77, "0 to 0.3 eV": 0.92, "0 to 1.5 eV": 1.21}, "shares_at_the_fermi_level_percent": {"Sc 3d": 84, "Bi 6p": 3, "Ru 4d": 2, "the rest": 11}, "states_at_the_fermi_level_per_eV_per_atom_of_its_element": {"Sc 3d": 0.81, "Ru 4d": 0.17, "Bi 6s": 0.009, "Bi 6p": 0.098}}, "ground_state": {"method": "r²SCAN", "program": "our DFT code", "energy_above_hull_meV_per_atom": 117, "magnetic_order": "antiferromagnetic"}, "notes_on_the_results": {"notes": ["Within 1.5 eV of the Fermi level the density of states, per eV and atom and averaged over about 0.1 eV, is highest (1.53) at the upper end of that range. Within 1.5 eV of the Fermi level it is lowest (0.45) at −0.90 eV.", "The remaining notes are on the crystal's structure and ground state.", "Only some starts reach its moments, and DFT often gives such a metal moments that the real one lacks, so this one's may not be real.", "In its magnetic order, a distortion shifts atoms by up to 0.01 Å, which is averaged out in the structure that is given."]}, "run_times": {"this_property": ["Our DFT code, r²SCAN single point with density of states, 2 runs (22 atoms, 144 k-points, 847-point k-mesh for the density of states, spin-polarised): 11 to 25 min each on 16 vCPUs (Intel Xeon)."]}}